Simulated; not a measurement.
{"formula": "Ba2SmMoO6", "space_group": "P-1", "property": "electric field gradients and quadrupole couplings", "method": {"name": "r²SCAN+U (U = 2.7 eV on Mo)", "program": "our DFT code", "known_error": "In our tests on 74 crystals, none a known magnet or with a U, 83 quadrupole couplings lay typically 10% from the measured ones, but small ones can be far off, and in four salts with nearly degenerate d orbitals Fe's Mössbauer splittings were mostly 1.6 to 3 times too large."}, "notes": ["The gradients are for atoms at rest. Vzz is the tensor's principal value of largest size. A coupling is the size of eQVzz/h, for the isotope's tabulated quadrupole moment Q (Stone, IAEA, INDC(NDS)-0833, 2021). A site's number counts its element's sites in the structure's order.", "The gradients are those of the magnetic state, whose order, uneven filling of the orbitals or slight distortion can give a site a gradient or an asymmetry that the structure's symmetry forbids. Where it makes a site's atoms differ, the largest is given. An NQR line leaves out the hyperfine field of that order, which would split it.", "Any hyperfine field from the 4f moments of Sm is left out.", "The remaining notes are on the crystal's structure and ground state.", "Sm is calculated as trivalent, with its 4f electrons held in the core, so their moment and levels are left out. Its PAW file is pslibrary's, regenerated with an added f projector that was set by agreement with VASP.", "Sm's empty 4f level may really lie below the conduction band, and narrow the gap.", "The gap in r²SCAN+U may be too narrow, but a U on Mo or W can also open a gap in a crystal that is really a metal.", "r²SCAN+U can choose the wrong magnetic order, or give one to a crystal that really has none.", "A U can give moments to a compound with one d electron that really has none, as it does the metal SrVO₃, and VO₂, whose ions really pair.", "With a U, an order of the d orbitals can distort a crystal far more than it really does."], "caution": "The crystal's structure or ground state is in some doubt; see the notes after the results.", "structure": {"cell": {"a": 5.965, "b": 5.98, "c": 6.001, "alpha": 119.13, "beta": 119.23, "gamma": 91.11}, "sites": [["Ba", "2i", 0.2486, 0.7458, 0.4959], ["Sm", "1a", 0, 0, 0], ["Mo", "1e", 0.5, 0.5, 0], ["O", "2i", 0.2303, 0.698, 0.0009], ["O", "2i", 0.2744, 0.278, 0.5314], ["O", "2i", 0.3008, 0.2298, 0.9818]], "relaxed_in": "r²SCAN+U (U = 2.7 eV on Mo)", "starting_structure": "a calculated one from the Materials Project"}, "values": {"sites": {"Ba": {"Vzz_1e21_V_per_m2": 4.09, "asymmetry": 0.7, "isotope": "137Ba", "quadrupole_coupling_size_MHz": 23.3, "highest_NQR_line_MHz": 12.6}, "Sm": {"Vzz_1e21_V_per_m2": null}, "Mo": {"Vzz_1e21_V_per_m2": 7.07, "asymmetry": 0.13, "isotope": "95Mo", "quadrupole_coupling_size_MHz": 3.76, "highest_NQR_line_MHz": 1.12}, "O1": {"Vzz_1e21_V_per_m2": -2.08, "asymmetry": 0.8, "Vzz_axis": "at 89° to its shortest bond (to Mo)", "isotope": "17O", "quadrupole_coupling_size_MHz": 1.29, "highest_NQR_line_MHz": 0.352}, "O2": {"Vzz_1e21_V_per_m2": -2.09, "asymmetry": 0.33, "Vzz_axis": "at 89° to its shortest bond (to Mo)", "isotope": "17O", "quadrupole_coupling_size_MHz": 1.3, "highest_NQR_line_MHz": 0.381}, "O3": {"Vzz_1e21_V_per_m2": -0.71, "asymmetry": 0.53, "Vzz_axis": "at 22° to its shortest bond (to Mo)", "isotope": "17O", "quadrupole_coupling_size_MHz": 0.439, "highest_NQR_line_MHz": 0.125}}}, "ground_state": {"method": "r²SCAN+U", "program": "our DFT code", "energy_above_hull_meV_per_atom": 0, "magnetic_order_without_4f_moments": "antiferromagnetic"}, "notes_on_the_results": {"notes": ["In 10²¹ V/m², Vzz comes out as +5.48 (asymmetry 0.35) at Sm. That isn't given as a value, since the 4f electrons are frozen as a round shell, which leaves out their own gradient.", "By Löwdin's projections, O1's p orbital along the axis of Vzz holds 1.70 electrons, and the two across it 1.64 each on average; O2's p orbital along the axis of Vzz holds 1.71 electrons, and the two across it 1.64 each on average; O3's p orbital along the axis of Vzz holds 1.64 electrons, and the two across it 1.65 each on average. These counts move charge from anions to cations, so they compare only between sites with like neighbours, and to about 0.03 electron. In our tests an imbalance of under 0.2 electron followed the gradient poorly.", "The remaining notes are on the crystal's structure and ground state.", "The crystal's relaxation began in space group I4/m with 10 atoms in the primitive cell, and didn't keep that symmetry.", "The electrons with a U may settle in several states, and this is the lowest that a search found in this cell."]}, "run_times": {"this_property": ["Our DFT code, r²SCAN+U single point with electric field gradients (20 atoms, 144 k-points, spin-polarised): 63 s on 16 vCPUs (AMD EPYC).", "Our DFT code, r²SCAN+U single point (20 atoms, 144 k-points, spin-polarised): 85 s on 16 vCPUs (AMD EPYC).", "Together these used 39 vCPU-minutes."]}}